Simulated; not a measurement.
{"formula": "RbKPdAs", "space_group": "Ama2", "property": "plasma frequency and Fermi velocity", "method": {"name": "r²SCAN+rVV10", "program": "The DFT code and BoltzTraP2 26.3.1", "known_error": "In our tests on 28 metals, its plasma frequencies missed the measured ones by 13% in the median and were mostly too high, most of all in the magnets Fe and FeSn, at 1.7 and 2.6 times the measured."}, "notes": ["BoltzTraP2 interpolated the bands from 2817 irreducible k-points. The sums over the Fermi surface are at 300 K, without spin–orbit coupling. The plasma frequency is Drude's, unscreened. All electrons are taken to have one mean free path λ, which isn't calculated. Correlations that make electrons heavier are left out.", "These are the figures of the magnetic order that is given, and can change much with that order.", "The remaining notes are on the crystal's structure and ground state.", "r²SCAN+rVV10 can give a metal moments that are too large, or that the real one lacks, and can choose the wrong order."], "caution": "Some of these results are doubtful; see the notes after them.", "values": {"plasma_frequency_eV": 2.0, "rms_fermi_velocity_1e5_m_per_s": 3.84, "resistivity_times_mean_free_path_1e-16_ohm_m2": 49.1, "lowest_plasma_frequency_eV": 0.42, "highest_plasma_frequency_eV": 3.35, "resistivity_times_mean_free_path_along_best_axis_1e-16_ohm_m2": 17.7, "resistivity_times_mean_free_path_along_worst_axis_1e-16_ohm_m2": 956, "spin_polarisation_of_current_percent": -29}, "structure": {"cell": {"a": 5.816, "b": 7.82, "c": 10.07}, "sites": [["Rb", "4b", 0.25, 0.1483, 0], ["K", "4b", 0.25, 0.1511, 0.3413], ["Pd", "4a", 0, 0, 0.6656], ["As", "4b", 0.25, 0.2492, 0.6718]], "relaxed_in": "r²SCAN+rVV10", "starting_structure": "a calculated one from the Open Quantum Materials Database"}, "ground_state": {"method": "r²SCAN+rVV10", "program": "dft", "energy_above_hull_meV_per_atom": 5, "magnetic_order": "ferromagnetic", "kind_of_order_is_decided_in_this_method": false}, "notes_on_the_results": {"notes": ["The plasma frequency is 3.35 eV along a, 0.81 along b and 0.42 along c, with a root mean square of 2.00.", "The resistivity times λ is 17.7 × 10⁻¹⁶ Ω m² along a, 279 along b and 956 along c, with a harmonic mean of 49.1.", "The mean plasma frequency is 1.19 eV for the majority spin and 1.61 eV for the minority spin, which add in squares. In these sums the two spins have 0.09 and 0.21 states per eV and atom, with root-mean-square velocities of 4.13 and 3.71 × 10⁵ m/s. With one relaxation time, the current's spin polarisation is 29%, in favour of the minority spin.", "Its free electrons move almost only along one direction. Such a metal often opens a gap by a Peierls distortion, which needs a larger cell or less symmetry than the relaxation allows.", "The remaining notes are on the crystal's structure and ground state.", "The magnetic order is undecided, since a rougher run with opposed spins, which are slight within the atomic spheres, ended near or below parallel spins and wasn't followed up."]}, "run_times": {"this_property": ["r²SCAN+rVV10 single point with band energies, 11 runs (8 atoms, 480 k-points, spin-polarised): from 40 s (bands at 64 k-points) to 2.5 min (bands at 1,053 k-points) on 16 vCPUs (Intel Xeon), summing to 18 min.", "BoltzTraP2, band interpolation and Boltzmann transport, 5 runs (8 atoms, 7 bands): from 2 s (64 irreducible k-points) to 54 s (2,817 irreducible k-points) on 4 vCPUs, summing to 70 s.", "Together these used 5.0 vCPU-hours."]}}